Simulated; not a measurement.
{"formula": "MgF2", "space_group": "I4_1/amd", "property": "large polarons", "method": {"name": "r²SCAN, by Fröhlich's model and Feynman's solution of it, from the band masses, the Born charges and the vibrations at Γ", "program": "dft", "known_error": "In our tests on six simple semiconductors and halides, the electrons' coupling lay within 20% of the value that follows from measurements in five (listed by Devreese, arXiv:cond-mat/0004497) and was half of it in CuCl (whose measured phonon we took from memory), and holes, edges of d or f bands and compounds of Pb, Bi or Po weren't tested."}, "notes": ["Masses are in electron masses, at the polar phonons' energy from each band edge, and α is the Fröhlich coupling. The model leaves out short-range forces, which can trap a carrier whatever its α.", "Here k is in the reciprocal vectors of the cell that is given.", "The remaining notes are on the crystal's structure and ground state.", "The gap of a halide in r²SCAN is typically 25 to 35% too narrow, by our tests."], "caution": "Some of these results are doubtful; see the notes after them.", "structure": {"origin_choice": 2, "cell": {"a": 3.879, "c": 9.546}, "sites": [["Mg", "4a", 0, 0.75, 0.125], ["F", "8e", 0, 0.25, 0.0861]], "relaxed_in": "r²SCAN", "starting_structure": "a calculated one from the Alexandria database"}, "values": {"electron_frohlich_coupling": 3.27, "electron_polaron_binding_meV": 237, "electron_polaron_mass_m_e": 1.1, "hole_frohlich_coupling": 12.2, "hole_polaron_binding_meV": null, "hole_polaron_mass_m_e": null, "mean_longitudinal_polar_phonon_meV": 69}, "ground_state": {"method": "r²SCAN", "program": "dft", "energy_above_hull_meV_per_atom": 41, "magnetic_order": "none"}, "notes_on_the_results": {"notes": ["ε∞ is 1.86 and ε₀ is 4.36, and 1/ε∞ − 1/ε₀, as a mean over directions, is 0.308. The longitudinal polar modes that screen most lie between 47 and 78 meV.", "Electrons, at Γ: the conductivity mass is 0.57, and α uses ⟨√m⟩² = 0.57. Summed over the polar modes, α is 3.27, and with a mean phonon of 69 meV the length √(ħ/2mω) is 9.9 Å. The polaron is bound by 237 meV, and its mass is 1.1.", "Holes, at a point near k = (0.46, 0.46, 0): the conductivity mass is 6.7, and α uses ⟨√m⟩² = 7.9. Summed over the polar modes, α is 12.17, and with a mean phonon of 70 meV the length √(ħ/2mω) is 2.6 Å. The polaron is bound by 1290 meV, and its mass is 5000. With the band's anisotropy, the coupling is taken to add to the polaron's mass as α = 14.76 would in a round band. By direction and band, the masses run from about 4.3 to 29 or more, so one mass stands for them only roughly. The polaron's binding and mass count as no value, since so strongly coupled a carrier may well trap itself and hop, which a large polaron's model doesn't describe.", "The remaining notes are on the crystal's structure and ground state.", "The crystal lies 41 meV per atom above another structure of this formula, one from the Materials Project in space group P4_2/mnm."]}, "run_times": {"this_property": ["r²SCAN DFPT Γ-point phonons, permittivity and Born charges with their ground state (6 atoms, 147 k-points, further k-points of its own for the field's response): 39 s on 4 vCPUs (Intel Xeon).", "r²SCAN single point with band energies, 5 runs (6 atoms, 147 k-points): from 4 s (bands at 15 k-points) to 9 s (bands at 92 k-points) on 4 vCPUs (Intel Xeon), summing to 29 s.", "Together these used 4.5 vCPU-minutes."]}}